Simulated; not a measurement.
{"material": "ZnSe/GaAs₀.₅₆₂₅P₀.₄₃₇₅ on ZnSe(110)", "family": "junctions between semiconductors of different families", "design": {"substrate": "ZnSe", "face": "110", "first": "ZnSe", "second": "GaAs0.5625P0.4375"}, "junction": "ZnSe/GaAs₀.₅₆₂₅P₀.₄₃₇₅ on ZnSe(110)", "substrate": "ZnSe", "face": "110", "method": "VASP. Each layer is strained to the substrate's lattice and relaxed in r²SCAN+rVV10. Its band edges are HSE06's, plus the shift that spin–orbit coupling gives the valence edge in r²SCAN. A superlattice of the two, relaxed in r²SCAN, lines them up. An alloy's conduction edge is the centre of its lowest unfolded valley. Its valence edge comes from the centre of its cell's three top levels, split again by the standard three-band formula, with its parents' calculated splitting under this strain and the cell's own strength of spin–orbit coupling.", "check_against_measurements": {"summary": "Against 14 measured junctions between families, the barrier for holes missed by 0.38 eV on average and by up to 0.75. Ten have germanium or its tin alloy as one side, six of them from one laboratory, and all ten steps came out too large in size. Only two join a III–V to a II–VI, and both came out about 0.2 eV too small. The other two, with silicon and copper chloride, came out 0.6 eV too small, and silicon-rich layers were left out of these rules after that was seen. Ten were measured on (001), where the offset depends on the interface's make-up, and all were calculated on (110). Barriers for electrons missed by 0.34 on average, their changes were no better than predicting none, and the gaps weren't scored.", "properties": {"barrier for holes": {"bar": "missed, with values 0.38 eV off on average against a bar of 0.34, though its error in a change is 0.17 where predicting no change has 0.49", "least_change_taken_as_resolved": "0.65 eV"}}, "failed": {"barrier for electrons": "an error in a change of 0.34 eV, against a bar of 0.17 and 0.33 for predicting no change"}}, "limits": "The atoms are at rest and the interfaces abrupt. Each layer is taken as coherent and uniform, whether or not it could be grown so. This method's gaps are mostly too small, by up to about 0.3 eV in cubic III–V compounds, 0.5 in cubic II–VI ones and 0.9 in ZnO, so it can close a narrow gap that is really open. Real interfaces between families mix and dope each other, which is left out. Against the centre of the top levels in cells of 256 atoms, in r²SCAN without spin–orbit coupling, an alloy's valence edge was mostly within 0.04 eV, but up to 0.12 too low in alloys of very unlike anions, whose highest, partly localised level lay up to 0.18 above it. The small cell also mixes the valleys, so the conduction edge can lie 0.3 eV above the cell's lowest level, and is then uncertain by about 0.1.", "definition": "A barrier is the step in energy that a carrier meets in passing from the first layer into the second, as the mean of the superlattice's two interfaces. For electrons it is the second layer's conduction edge less the first's, and for holes the first layer's valence edge less the second's.", "barriers_eV": {"HSE06": {"electrons": 0.078, "holes": -0.878}, "HSE06 with spin–orbit coupling": {"electrons": 0.078, "holes": -0.795}}, "alignment_as_calculated": "of type II, with electrons in the first layer and holes in the second, whose edges lie 1.53 eV apart, though its smaller barrier is near enough to zero for the method's error to change the type", "first_layer": {"material": "ZnSe", "cell": "four atoms", "unstrained_a_by_Vegards_law_A": 5.647, "mean_strain_in_plane_percent": 0.0, "strain_along_growth_axis_percent": -0.0, "mean_tensile_stress_in_plane_GPa": 0.0, "mean_bond_lengths_A": {"Zn–Se": 2.445}, "band_gap_eV": {"HSE06": 2.447, "HSE06 with spin–orbit coupling": 2.323}, "HSE06_valleys_above_conduction_edge_eV": {"Γ": [-0.0], "L": [1.22, 1.22, 1.22, 1.22], "X": [1.38, 1.38, 1.38], "Δ": [1.51, 1.51, 1.51]}, "r2SCAN_splitting_of_top_two_valence_bands_eV": 0.0, "structure_before_relaxing": {"cell_A": [[3.993, 0.0, 0.0], [0.0, 5.647, 0.0], [0.0, 0.0, 3.993]], "symbols": ["Zn", "Se", "Zn", "Se"], "positions_A": [[0.0, 0.0, 0.998], [0.0, 1.412, 2.995], [1.997, 2.824, 2.995], [1.997, 4.235, 0.998]]}, "structure_after_relaxing": {"cell_A": [[3.993, 0.0, 0.0], [0.0, 5.647, 0.0], [0.0, 0.0, 3.993]], "symbols": ["Zn", "Se", "Zn", "Se"], "positions_A": [[0.0, 0.0, 0.998], [0.0, 1.412, 2.995], [1.997, 2.824, 2.995], [1.997, 4.235, 0.998]]}}, "second_layer": {"material": "GaAs0.5625P0.4375", "cell": "one special quasirandom structure of 32 atoms", "unstrained_a_by_Vegards_law_A": 5.557, "mean_strain_in_plane_percent": 1.62, "strain_along_growth_axis_percent": -0.83, "mean_tensile_stress_in_plane_GPa": 2.9, "mean_bond_lengths_A": {"Ga–As": 2.456, "Ga–P": 2.388}, "band_gap_eV": {"HSE06": 1.647, "HSE06 with spin–orbit coupling": 1.607}, "HSE06_valleys_above_conduction_edge_eV": {"Γ": [0.0], "L": [0.08, 0.08, 0.32, 0.32], "Δ": [0.33, 0.33, 0.35], "X": [0.37, 0.37, 0.33]}, "splitting_of_top_two_valence_bands_from_its_parents_under_this_strain_eV": 0.137, "small_cells_own_highest_level_above_the_valence_edge_eV": 0.008, "structure_before_relaxing": {"cell_A": [[7.986, 0.0, 0.0], [0.0, 11.294, 0.0], [0.0, 0.0, 7.783]], "symbols": ["Ga", "As", "Ga", "As", "Ga", "P", "Ga", "As", "Ga", "As", "Ga", "As", "Ga", "P", "Ga", "P", "Ga", "As", "Ga", "As", "Ga", "As", "Ga", "P", "Ga", "As", "Ga", "P", "Ga", "P", "Ga", "P"], "positions_A": [[0.0, 0.0, 0.973], [0.0, 1.412, 2.919], [1.997, 2.824, 2.919], [1.997, 4.235, 0.973], [0.0, 0.0, 4.865], [0.0, 1.412, 6.81], [1.997, 2.824, 6.81], [1.997, 4.235, 4.865], [0.0, 5.647, 0.973], [0.0, 7.059, 2.919], [1.997, 8.47, 2.919], [1.997, 9.882, 0.973], [0.0, 5.647, 4.865], [0.0, 7.059, 6.81], [1.997, 8.47, 6.81], [1.997, 9.882, 4.865], [3.993, 0.0, 0.973], [3.993, 1.412, 2.919], [5.99, 2.824, 2.919], [5.99, 4.235, 0.973], [3.993, 0.0, 4.865], [3.993, 1.412, 6.81], [5.99, 2.824, 6.81], [5.99, 4.235, 4.865], [3.993, 5.647, 0.973], [3.993, 7.059, 2.919], [5.99, 8.47, 2.919], [5.99, 9.882, 0.973], [3.993, 5.647, 4.865], [3.993, 7.059, 6.81], [5.99, 8.47, 6.81], [5.99, 9.882, 4.865]]}, "structure_after_relaxing": {"cell_A": [[7.986, 0.0, 0.0], [0.0, 11.294, 0.0], [0.0, 0.0, 7.793]], "symbols": ["Ga", "As", "Ga", "As", "Ga", "P", "Ga", "As", "Ga", "As", "Ga", "As", "Ga", "P", "Ga", "P", "Ga", "As", "Ga", "As", "Ga", "As", "Ga", "P", "Ga", "As", "Ga", "P", "Ga", "P", "Ga", "P"], "positions_A": [[-0.053, -0.011, 0.924], [-0.015, 1.396, 2.936], [1.994, 2.814, 2.924], [1.988, 4.255, 0.95], [-0.002, -0.056, 4.919], [-0.017, 1.391, 6.803], [1.948, 2.755, 6.816], [1.989, 4.257, 4.893], [-0.002, 5.699, 0.926], [-0.015, 7.091, 2.937], [1.991, 8.498, 2.975], [1.991, 9.88, 0.954], [-0.051, 5.652, 4.917], [-0.014, 7.092, 6.803], [1.997, 8.418, 6.77], [1.99, 9.877, 4.895], [4.047, -0.045, 0.966], [4.009, 1.398, 2.938], [5.993, 2.862, 2.975], [5.997, 4.255, 0.953], [3.994, -0.091, 4.881], [4.007, 1.4, 6.804], [6.035, 2.803, 6.77], [5.999, 4.255, 4.896], [3.995, 5.687, 0.919], [4.008, 7.089, 2.936], [5.996, 8.546, 2.924], [5.997, 9.877, 0.951], [4.046, 5.64, 4.924], [4.007, 7.09, 6.803], [5.989, 8.463, 6.815], [5.995, 9.878, 4.892]]}}, "superlattice_before_relaxing": {"cell_A": [[7.986, 0.0, 0.0], [0.0, 11.294, 0.0], [0.0, 0.0, 31.559]], "symbols": ["Zn", "Se", "Zn", "Se", "Zn", "Se", "Zn", "Se", "Zn", "Se", "Zn", "Se", "Zn", "Se", "Zn", "Se", "Zn", "Se", "Zn", "Se", "Zn", "Se", "Zn", "Se", "Zn", "Se", "Zn", "Se", "Zn", "Se", "Zn", "Se", "Zn", "Se", "Zn", "Se", "Zn", "Se", "Zn", "Se", "Zn", "Se", "Zn", "Se", "Zn", "Se", "Zn", "Se", "Zn", "Se", "Zn", "Se", "Zn", "Se", "Zn", "Se", "Zn", "Se", "Zn", "Se", "Zn", "Se", "Zn", "Se", "Ga", "As", "Ga", "As", "Ga", "P", "Ga", "As", "Ga", "As", "Ga", "As", "Ga", "P", "Ga", "P", "Ga", "As", "Ga", "As", "Ga", "As", "Ga", "P", "Ga", "As", "Ga", "P", "Ga", "P", "Ga", "P", "Ga", "As", "Ga", "As", "Ga", "P", "Ga", "As", "Ga", "As", "Ga", "As", "Ga", "P", "Ga", "P", "Ga", "As", "Ga", "As", "Ga", "As", "Ga", "P", "Ga", "As", "Ga", "P", "Ga", "P", "Ga", "P"], "positions_A": [[7.986, 0.0, 0.998], [7.986, 1.412, 2.995], [1.997, 2.824, 2.995], [1.997, 4.235, 0.998], [7.986, 0.0, 4.991], [7.986, 1.412, 6.988], [1.997, 2.824, 6.988], [1.997, 4.235, 4.991], [7.986, 0.0, 8.984], [7.986, 1.412, 10.981], [1.997, 2.824, 10.981], [1.997, 4.235, 8.984], [7.986, 0.0, 12.977], [7.986, 1.412, 14.974], [1.997, 2.824, 14.974], [1.997, 4.235, 12.977], [7.986, 5.647, 0.998], [7.986, 7.059, 2.995], [1.997, 8.47, 2.995], [1.997, 9.882, 0.998], [7.986, 5.647, 4.991], [7.986, 7.059, 6.988], [1.997, 8.47, 6.988], [1.997, 9.882, 4.991], [7.986, 5.647, 8.984], [7.986, 7.059, 10.981], [1.997, 8.47, 10.981], [1.997, 9.882, 8.984], [7.986, 5.647, 12.977], [7.986, 7.059, 14.974], [1.997, 8.47, 14.974], [1.997, 9.882, 12.977], [3.993, 0.0, 0.998], [3.993, 1.412, 2.995], [5.99, 2.824, 2.995], [5.99, 4.235, 0.998], [3.993, 0.0, 4.991], [3.993, 1.412, 6.988], [5.99, 2.824, 6.988], [5.99, 4.235, 4.991], [3.993, 0.0, 8.984], [3.993, 1.412, 10.981], [5.99, 2.824, 10.981], [5.99, 4.235, 8.984], [3.993, 0.0, 12.977], [3.993, 1.412, 14.974], [5.99, 2.824, 14.974], [5.99, 4.235, 12.977], [3.993, 5.647, 0.998], [3.993, 7.059, 2.995], [5.99, 8.47, 2.995], [5.99, 9.882, 0.998], [3.993, 5.647, 4.991], [3.993, 7.059, 6.988], [5.99, 8.47, 6.988], [5.99, 9.882, 4.991], [3.993, 5.647, 8.984], [3.993, 7.059, 10.981], [5.99, 8.47, 10.981], [5.99, 9.882, 8.984], [3.993, 5.647, 12.977], [3.993, 7.059, 14.974], [5.99, 8.47, 14.974], [5.99, 9.882, 12.977], [7.933, 11.283, 16.896], [7.971, 1.396, 18.908], [1.994, 2.814, 18.896], [1.988, 4.255, 16.922], [7.984, 11.238, 20.891], [7.969, 1.391, 22.775], [1.948, 2.755, 22.788], [1.989, 4.257, 20.865], [7.984, 5.699, 16.899], [7.971, 7.091, 18.909], [1.991, 8.498, 18.947], [1.991, 9.88, 16.926], [7.935, 5.652, 20.889], [7.972, 7.092, 22.775], [1.997, 8.418, 22.742], [1.99, 9.877, 20.867], [4.047, 11.249, 16.938], [4.009, 1.398, 18.91], [5.993, 2.862, 18.947], [5.997, 4.255, 16.925], [3.994, 11.203, 20.853], [4.007, 1.4, 22.777], [6.035, 2.803, 22.742], [5.999, 4.255, 20.868], [3.995, 5.687, 16.892], [4.008, 7.089, 18.909], [5.996, 8.546, 18.896], [5.997, 9.877, 16.923], [4.046, 5.64, 20.896], [4.007, 7.09, 22.775], [5.989, 8.463, 22.787], [5.995, 9.878, 20.864], [7.933, 11.283, 24.689], [7.971, 1.396, 26.701], [1.994, 2.814, 26.689], [1.988, 4.255, 24.715], [7.984, 11.238, 28.685], [7.969, 1.391, 30.569], [1.948, 2.755, 30.581], [1.989, 4.257, 28.658], [7.984, 5.699, 24.692], [7.971, 7.091, 26.702], [1.991, 8.498, 26.74], [1.991, 9.88, 24.719], [7.935, 5.652, 28.683], [7.972, 7.092, 30.568], [1.997, 8.418, 30.536], [1.99, 9.877, 28.66], [4.047, 11.249, 24.731], [4.009, 1.398, 26.704], [5.993, 2.862, 26.741], [5.997, 4.255, 24.718], [3.994, 11.203, 28.647], [4.007, 1.4, 30.57], [6.035, 2.803, 30.535], [5.999, 4.255, 28.661], [3.995, 5.687, 24.685], [4.008, 7.089, 26.702], [5.996, 8.546, 26.689], [5.997, 9.877, 24.717], [4.046, 5.64, 28.689], [4.007, 7.09, 30.568], [5.989, 8.463, 30.581], [5.995, 9.878, 28.657]]}, "superlattice_after_relaxing": {"cell_A": [[7.986, 0.0, 0.0], [0.0, 11.294, 0.0], [0.0, 0.0, 31.559]], "symbols": ["Zn", "Se", "Zn", "Se", "Zn", "Se", "Zn", "Se", "Zn", "Se", "Zn", "Se", "Zn", "Se", "Zn", "Se", "Zn", "Se", "Zn", "Se", "Zn", "Se", "Zn", "Se", "Zn", "Se", "Zn", "Se", "Zn", "Se", "Zn", "Se", "Zn", "Se", "Zn", "Se", "Zn", "Se", "Zn", "Se", "Zn", "Se", "Zn", "Se", "Zn", "Se", "Zn", "Se", "Zn", "Se", "Zn", "Se", "Zn", "Se", "Zn", "Se", "Zn", "Se", "Zn", "Se", "Zn", "Se", "Zn", "Se", "Ga", "As", "Ga", "As", "Ga", "P", "Ga", "As", "Ga", "As", "Ga", "As", "Ga", "P", "Ga", "P", "Ga", "As", "Ga", "As", "Ga", "As", "Ga", "P", "Ga", "As", "Ga", "P", "Ga", "P", "Ga", "P", "Ga", "As", "Ga", "As", "Ga", "P", "Ga", "As", "Ga", "As", "Ga", "As", "Ga", "P", "Ga", "P", "Ga", "As", "Ga", "As", "Ga", "As", "Ga", "P", "Ga", "As", "Ga", "P", "Ga", "P", "Ga", "P"], "positions_A": [[7.984, 0.036, 0.888], [7.989, 1.347, 2.97], [1.996, 2.766, 2.98], [1.99, 4.217, 0.991], [7.986, -0.058, 4.968], [7.986, 1.349, 6.97], [1.996, 2.762, 6.972], [1.998, 4.175, 4.976], [7.984, -0.06, 8.969], [7.985, 1.35, 10.97], [1.995, 2.765, 10.96], [1.996, 4.177, 8.965], [7.981, -0.076, 12.958], [7.976, 1.361, 14.953], [1.996, 2.816, 15.001], [1.995, 4.173, 12.955], [7.988, 5.707, 0.883], [7.988, 6.989, 2.982], [1.993, 8.402, 2.977], [1.984, 9.828, 0.972], [7.986, 5.584, 4.976], [7.985, 6.998, 6.972], [1.996, 8.411, 6.964], [1.998, 9.823, 4.966], [7.984, 5.588, 8.969], [7.984, 6.996, 10.971], [1.994, 8.408, 10.958], [1.995, 9.821, 8.963], [7.979, 5.581, 12.965], [7.97, 7.038, 14.952], [1.995, 8.473, 15.015], [1.994, 9.812, 12.953], [3.998, -0.024, 0.969], [3.994, 1.351, 3.0], [5.994, 2.763, 2.967], [6.0, 4.218, 0.974], [3.995, -0.059, 4.99], [3.994, 1.352, 6.983], [5.991, 2.764, 6.966], [5.99, 4.174, 4.965], [3.993, -0.062, 8.975], [3.991, 1.351, 10.971], [5.988, 2.762, 10.959], [5.989, 4.175, 8.963], [3.994, -0.079, 12.952], [3.998, 1.36, 14.941], [5.984, 2.826, 15.013], [5.988, 4.167, 12.956], [3.995, 5.694, 0.872], [3.993, 6.992, 2.969], [5.995, 8.397, 2.98], [6.006, 9.827, 0.978], [3.995, 5.589, 4.968], [3.994, 6.999, 6.969], [5.99, 8.413, 6.972], [5.991, 9.821, 4.969], [3.993, 5.589, 8.967], [3.991, 6.996, 10.97], [5.988, 8.408, 10.976], [5.989, 9.818, 8.975], [3.996, 5.582, 12.967], [4.006, 7.038, 14.956], [5.988, 8.529, 15.089], [5.988, 9.807, 12.979], [7.94, 11.266, 17.01], [7.971, 1.469, 18.939], [1.995, 2.879, 18.906], [1.997, 4.274, 16.913], [7.984, 11.296, 20.913], [7.97, 1.452, 22.793], [1.946, 2.816, 22.803], [1.987, 4.318, 20.88], [7.984, 5.657, 17.007], [7.97, 7.163, 18.923], [1.993, 8.568, 18.964], [1.997, 9.921, 16.939], [7.935, 5.716, 20.903], [7.973, 7.15, 22.792], [1.997, 8.476, 22.767], [1.988, 9.935, 20.893], [4.037, 11.269, 16.996], [4.008, 1.469, 18.921], [5.99, 2.926, 18.973], [5.987, 4.271, 16.941], [3.993, 11.259, 20.864], [4.005, 1.462, 22.785], [6.036, 2.862, 22.766], [6.0, 4.316, 20.895], [3.993, 5.663, 17.016], [4.007, 7.161, 18.942], [5.992, 8.614, 18.92], [5.988, 9.932, 16.954], [4.045, 5.698, 20.92], [4.007, 7.149, 22.794], [5.99, 8.519, 22.805], [5.996, 9.938, 20.89], [7.934, 11.341, 24.704], [7.971, 1.453, 26.712], [1.996, 2.864, 26.708], [1.989, 4.311, 24.736], [7.986, 11.309, 28.703], [7.978, 1.444, 30.59], [1.956, 2.766, 30.537], [1.992, 4.322, 28.67], [7.985, 5.755, 24.706], [7.971, 7.152, 26.709], [1.992, 8.558, 26.757], [1.991, 9.941, 24.739], [7.939, 5.712, 28.687], [7.979, 7.115, 30.582], [1.997, 8.412, 30.478], [1.991, 9.947, 28.679], [4.047, 11.31, 24.74], [4.01, 1.451, 26.719], [5.992, 2.916, 26.76], [5.997, 4.314, 24.742], [3.995, 11.274, 28.679], [4.004, 1.435, 30.624], [6.032, 2.803, 30.495], [5.999, 4.318, 28.679], [3.995, 5.743, 24.7], [4.01, 7.149, 26.709], [5.996, 8.607, 26.695], [5.997, 9.939, 24.727], [4.044, 5.702, 28.695], [4.003, 7.116, 30.581], [5.992, 8.427, 30.478], [5.997, 9.948, 28.659]]}, "run_times": ["r²SCAN+rVV10 relaxation of a strained layer in VASP, 2 runs (4 to 32 atoms): 63 to 2,064 s each on 16 vCPUs (AMD EPYC, Intel Xeon).", "r²SCAN and HSE06 levels of a strained layer in VASP, 2 runs (4 to 32 atoms): 129 to 1,653 s each on 16 vCPUs (AMD EPYC, Intel Xeon).", "r²SCAN levels of a strained layer, without and with spin–orbit coupling, in VASP, 2 runs (4 to 32 atoms): 61 to 471 s each on 16 vCPUs (AMD EPYC).", "r²SCAN relaxation of the superlattice in VASP (128 atoms): 2,299 s on 60 vCPUs (Intel Xeon)."]}